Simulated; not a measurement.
{"formula": "MnFe3Nb8O24", "space_group": "P1", "property": "refractive index and optical absorption", "method": {"name": "r²SCAN+U by independent particles, moved to HSE06's gap, without excitons, local fields, phonons or spin–orbit coupling", "program": "dft", "known_error": "We have no test on magnets, and in our tests on 54 other crystals with direct gaps over 1.2 eV, it missed the refractive index measured below the gap by 3% on average."}, "notes": ["In a magnet one shift for all transitions is crude, and those within an ion's own shell, which colour many such crystals, are missing.", "The onsets share the error of HSE06's gap. In our tests on 44 magnetic insulators of 3d metals, HSE06 missed the measured gap, mostly an edge of absorption, by 0.7 eV on average, and was usually too wide.", "Coordinates of k are in the reciprocal axes of the conventional cell.", "The remaining notes are on the crystal's structure and ground state.", "The crystal's structure is within 0.1 Å of space group P2.", "In our tests on oxides, the gap in r²SCAN with a U missed measured ones by 0.5 eV on average, and was about as often too wide as too narrow.", "r²SCAN+U can choose the wrong magnetic order, or give one to a crystal that really has none.", "With a U, an order of the d orbitals can distort a crystal far more than it really does."], "caution": "The crystal's structure or ground state is in some doubt; see the notes after the results.", "values": {"refractive_index_at_long_wavelengths": 2.32, "electronic_permittivity": 5.37, "refractive_index_at_589_nm": 2.44, "refractive_index_at_589_nm_by_polarisation": {"along b": 2.35, "nearly perpendicular to the bc plane": 2.46, "at 5° from c": 2.49}, "birefringence_at_long_wavelengths": 0.104, "birefringence_at_589_nm": 0.142, "abbe_number": null, "onset_of_direct_absorption_at_1_per_μm_eV": 2.58, "onset_above_band_gap_eV": 0.18, "onset_of_direct_absorption_at_10_per_μm_eV": 3.91, "direct_absorption_at_589_nm_per_μm": 0, "efficiency_of_an_ideal_solar_cell_0.5_μm_thick_by_direct_absorption_percent": 9.9}, "structure": {"cell": {"a": 5.055, "b": 5.764, "c": 14.359, "alpha": 89.84, "beta": 89.79, "gamma": 89.89}, "sites": [["Mn", "1a", 0, 0, 0], ["Fe", "1a", 0.495, 0.1617, 0.5007], ["Fe", "1a", 0.5007, 0.6569, 0.0009], ["Fe", "1a", 0.9952, 0.4944, 0.5006], ["Nb", "1a", 0.0001, 0.0082, 0.6602], ["Nb", "1a", 0.4968, 0.6458, 0.3396], ["Nb", "1a", 0.4978, 0.1427, 0.8377], ["Nb", "1a", 0.499, 0.1465, 0.1622], ["Nb", "1a", 0.5008, 0.645, 0.6604], ["Nb", "1a", 0.9968, 0.0116, 0.3401], ["Nb", "1a", 0.9977, 0.5111, 0.162], ["Nb", "1a", 0.9988, 0.5084, 0.8378], ["O", "1a", 0.146, 0.2167, 0.4193], ["O", "1a", 0.1525, 0.7084, 0.0811], ["O", "1a", 0.1715, 0.1991, 0.7544], ["O", "1a", 0.1725, 0.7013, 0.7434], ["O", "1a", 0.1745, 0.7282, 0.4025], ["O", "1a", 0.1787, 0.2278, 0.0987], ["O", "1a", 0.3186, 0.4244, 0.9013], ["O", "1a", 0.3245, 0.9559, 0.2562], ["O", "1a", 0.325, 0.4565, 0.2452], ["O", "1a", 0.3251, 0.9329, 0.596], ["O", "1a", 0.3441, 0.449, 0.5806], ["O", "1a", 0.3521, 0.9367, 0.9185], ["O", "1a", 0.6463, 0.4402, 0.4193], ["O", "1a", 0.6498, 0.9455, 0.0818], ["O", "1a", 0.6716, 0.452, 0.7539], ["O", "1a", 0.6721, 0.9516, 0.7431], ["O", "1a", 0.6744, 0.9295, 0.4023], ["O", "1a", 0.6757, 0.4325, 0.0972], ["O", "1a", 0.8181, 0.2238, 0.9003], ["O", "1a", 0.8244, 0.7026, 0.2559], ["O", "1a", 0.8255, 0.7221, 0.596], ["O", "1a", 0.8257, 0.203, 0.2446], ["O", "1a", 0.8441, 0.2063, 0.5804], ["O", "1a", 0.8441, 0.7078, 0.9176]], "relaxed_in": "r²SCAN+U (U = 1.7 eV on Mn and 2.5 eV on Fe)", "starting_structure": "a calculated one from the Materials Project"}, "ground_state": {"method": "r²SCAN+U", "program": "dft", "energy_above_hull_meV_per_atom": 0, "magnetic_order": "ferrimagnetic", "kind_of_order_is_decided_in_this_method": false}, "notes_on_the_results": {"notes": ["Every transition is moved up by 0.49 eV, which makes the least direct gap 2.41 eV, as in HSE06. That is also its band gap, to within 0.02 eV.", "The transition across r²SCAN+U's least direct gap, at a point near k = (−0.08, 0.02, 0.21), is forbidden or nearly so: its Kane energy 2|p|²/m is under 0.01 eV. The first transition at that point whose mean Kane energy is 1 eV or more lies 2.38 eV higher.", "The polarisations' onsets lie close together: their spread, from where one reaches 1 per μm to where all do, is 0.03 eV.", "Up to 9 eV, the mean ε₂, smoothed by 0.1 eV, has peaks of 0.60 at 2.8 eV, 1.3 at 3.5 eV and 7.5 at 6.2 eV.", "The mean index rises by 0.1610 from 656 to 486 nm, for an Abbe number of 8.9, which doesn't count, since the crystal absorbs at or near those wavelengths.", "Sunlight (AM1.5G) offers 7.4 mA/cm² above the band gap of 2.40 eV, of which a film 500 nm thick on a mirror, with no reflection at its front, absorbs 5.1. With only the radiative loss of a perfect absorber with that gap, a film's efficiency would be 9.9%.", "The remaining notes are on the crystal's structure and ground state.", "The crystal's relaxation began in space group P2 with 36 atoms in the primitive cell, and didn't keep that symmetry.", "The magnetic order is undecided, since the lowest states are too close to rank with confidence.", "The gap depends on the order: in r²SCAN+U and on the same k-points, another state, with opposed spins and no net moment, has a gap that is 0.09 eV wider."]}, "run_times": {"this_property": ["HSE06 single point with band energies, 2 runs (36 atoms, 16 k-points, bands at 5 k-points, spin-polarised): 3.1 to 3.3 min each on 16 vCPUs (AMD EPYC).", "PBEsol+U single point, 2 runs (36 atoms, 9 k-points, spin-polarised): 36 to 50 s each on 4 vCPUs (AMD EPYC).", "PBEsol+U search for the lowest filling of the orbitals (36 atoms, 9 k-points, spin-polarised, light settings): 5.2 min on 4 vCPUs (AMD EPYC).", "r²SCAN+U single point with independent-particle optics (36 atoms, 96 k-points, 48-point k-mesh for the optics, 315 bands, k·p interpolation between the k-points, spin-polarised): 4.7 min on 16 vCPUs (AMD EPYC).", "r²SCAN+U single point with independent-particle optics (36 atoms, 96 k-points, 1 k-point for the optics, 109 empty bands, spin-polarised): 7.7 min on 16 vCPUs (AMD EPYC).", "Together these used 5.4 vCPU-hours."]}}